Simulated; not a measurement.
{"material": "amorphous Si₈₆Sr₈Al₆ oxide", "nominal_atomic_percent": {"Al": 2.08, "O": 65.4, "Si": 29.76, "Sr": 2.77}, "how_its_cells_were_made": "The learned potential PET-MAD-S 1.6 cooled 6 melts of about 101 atoms (starting temperature 4200 to 4500 K) at 93 to 99 K/ps, with its pressure corrected to DFT's, to 45% of their starting temperature, and then to 300 K in a few ps. VASP, in r²SCAN+rVV10 without spin, then relaxed each glass's atoms and volume at 0 K. Springs kept the hot anions from pairing. So fast a quench leaves more disorder than a real glass has, and the composition may really crystallise or unmix.", "cell": "Number 6 of 6. One cell's values scatter about the glass's.", "atoms_in_the_cell": {"Al": 2, "O": 66, "Si": 30, "Sr": 3}, "structure": {"method": "A learned potential's quench, last relaxed in r²SCAN+rVV10 by our DFT code.", "cubic_cell_side_angstrom": 11.262, "positions_angstrom": {"Al": [[7.14, 2.01, 3.15], [10.69, 6.71, 7.75]], "O": [[1.91, 1.38, 6.96], [7.3, 1.31, 7.87], [3.67, 9.03, 4.25], [9.46, 8.75, 4.08], [6.97, 4.76, 8.56], [2.84, 6.44, 6.57], [8.61, 10.09, 0.69], [2.61, 7.34, 2.54], [9.7, 5.34, 4.25], [4.13, 8.44, 10.76], [1.0, 5.77, 4.96], [5.12, 0.1, 8.81], [6.07, 9.91, 0.5], [2.56, 10.75, 8.69], [0.19, 10.71, 7.4], [9.57, 1.28, 0.45], [4.59, 8.38, 6.52], [7.68, 7.79, 5.97], [7.19, 5.96, 3.68], [6.21, 2.29, 1.69], [5.13, 4.94, 2.46], [0.08, 5.57, 10.71], [4.51, 2.13, 6.73], [0.59, 0.65, 10.52], [0.62, 8.88, 2.97], [3.36, 1.63, 4.74], [3.75, 9.59, 1.81], [3.73, 5.97, 0.51], [3.72, 10.99, 11.02], [1.7, 1.6, 2.35], [6.28, 1.95, 10.31], [9.58, 1.09, 9.09], [0.62, 5.45, 7.54], [4.93, 10.88, 5.77], [7.05, 4.34, 0.07], [9.0, 3.32, 7.74], [4.47, 3.53, 0.2], [6.11, 1.57, 4.48], [10.78, 3.07, 10.04], [7.81, 4.81, 5.97], [0.88, 7.82, 0.54], [0.47, 3.71, 3.56], [2.39, 3.85, 6.23], [2.11, 4.0, 10.33], [7.39, 10.78, 9.71], [7.58, 8.26, 10.2], [5.07, 6.44, 9.57], [8.15, 0.69, 2.65], [4.68, 6.31, 4.67], [10.99, 10.71, 4.84], [7.98, 3.43, 3.67], [9.16, 5.9, 8.14], [2.33, 6.86, 9.8], [3.33, 1.85, 9.64], [2.45, 10.07, 6.24], [10.41, 10.73, 2.3], [5.27, 7.58, 2.6], [2.68, 4.1, 2.16], [0.43, 3.57, 1.07], [10.39, 7.63, 6.31], [9.6, 1.12, 6.46], [4.36, 4.09, 8.87], [0.19, 6.23, 2.54], [5.33, 5.91, 7.09], [11.1, 7.62, 9.23], [9.08, 9.85, 6.48]], "Si": [[10.29, 10.93, 6.29], [10.62, 9.75, 3.58], [10.52, 1.46, 10.36], [1.04, 7.53, 2.16], [3.9, 9.64, 5.71], [5.65, 6.18, 3.38], [5.43, 5.24, 8.53], [4.34, 6.77, 6.17], [9.11, 8.36, 5.67], [2.94, 2.35, 6.18], [6.55, 0.81, 9.21], [4.51, 9.72, 0.38], [4.87, 1.23, 5.35], [8.9, 1.73, 7.78], [9.11, 0.15, 1.53], [11.25, 5.23, 3.84], [3.96, 4.66, 1.42], [8.17, 4.83, 4.38], [0.79, 7.01, 10.35], [8.25, 4.73, 7.51], [6.27, 3.02, 0.3], [3.66, 0.3, 9.5], [1.35, 3.11, 2.33], [3.53, 3.36, 10.03], [7.46, 9.67, 10.92], [3.8, 6.9, 10.47], [0.55, 4.01, 10.82], [3.85, 8.33, 2.84], [1.68, 5.32, 6.35], [1.75, 11.06, 7.32]], "Sr": [[6.87, 9.0, 7.75], [8.5, 6.01, 10.56], [1.46, 10.96, 1.18]]}}, "density": {"method": "The volume that VASP's r²SCAN+rVV10 gave after the learned potential's quench.", "known_error": "It was 4% from the measured density (root mean square) in 45 oxide glasses and dense films.", "g_per_cm3": 2.58}, "thermal_conductivity": {"method": "Calculated by the harmonic theory of Allen and Feldman, in r²SCAN+rVV10 without spin, by our plane-wave PAW DFT code. That relaxed the cell's atoms again at its volume, to 0.003 eV/Å, and found its force constants by perturbation theory, at 500 eV and Γ. They were interpolated to 4×4×4 wavevectors, with the long-ranged forces of the Born charges. A mode's diffusivity sums its couplings to the others by the heat flux, and we gave that sum's delta function a Gaussian's standard deviation of 1.4 meV, which is four spacings of the lower half of the modes. The modes have Bose–Einstein statistics, and the structure is frozen at every temperature. Anharmonicity, the long free paths of sound waves, any electrons' heat and a film's interfaces are left out.", "known_error": "It usually reads low, and it failed its check on films. For about 55 bulk oxide glasses at room temperature, it gave a median 0.8 of the measured value, and 0.65 to 1.1 for eight in ten. About a quarter of those were measured as diffusivities, which we multiplied by our own heat capacities. For 19 oxide and nitride films the median was 0.8 too, but that range was 0.5 to 1.6, and it predicted the changes between one laboratory's films no better than assuming none. In–Zn and In–Ga–Zn oxides read 0.45 to 0.75, and no oxide of Hf or Zr could be checked. Other temperatures are nearly unchecked, and the cold values can be much lower still, as Si₃N₄'s was at 100 K.", "at_300_k_w_per_m_k": 0.908, "along_x_y_and_z_at_300_k_w_per_m_k": [0.92, 0.91, 0.895], "by_temperature_w_per_m_k": {"100 K": 0.453, "150 K": 0.63, "200 K": 0.754, "250 K": 0.842, "300 K": 0.908, "400 K": 0.999, "500 K": 1.06, "600 K": 1.09}}, "dielectric_response": {"method": "Perturbation theory in r²SCAN+rVV10 by our DFT code, on a shifted 2×2×2 mesh, with the ions' part from the harmonic modes at Γ. One soft mode can dominate that part in a cell.", "known_error": "These weren't themselves checked against measurements. In 356 oxide cells both constants were a median 2% above those of a method in VASP, whose static constant erred by about 25% against measured oxides. That one was 1.6 to 1.8 times too high for five of nine films with much La or Zr, and only 0.4 to 0.6 of the four highest measured constants, those of Nb₂O₅, SrTa₂O₆, LaLuO₃ and a bismuth borate.", "electronic_dielectric_constant": 2.32, "static_dielectric_constant": 5.28, "mean_born_charges_e": {"Al": 2.76, "O": -1.65, "Si": 3.21, "Sr": 2.4}}, "run_times": ["r²SCAN+rVV10 relaxation, perturbation theory with a field and Allen–Feldman sums in our DFT code (101 atoms): 456 s on 16 vCPUs (AMD EPYC)."]}